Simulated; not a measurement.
{"formula": "Ta5Co", "space_group": "Cmmm", "property": "magnetic ground state among collinear orders", "method": {"name": "r²SCAN", "program": "dft", "known_error": "On metals of V to Ni other than oxides and halides in our tests, it told rightly whether a magnet has a net moment or is an antiferromagnet in 82 of 96, made strong magnets' net moments 14% too large on average, and gave moments to 13 of 22 that have no magnetic order. Its competing phases and elements may have used any of our builds. Put on one zero, their energies agreed within 0.13 meV per atom in nine of ten, but about one magnetic run in fifty ended in another state."}, "notes": ["The moments are spins alone, and a site's is that within a sphere whose radius is about 0.4 of its atom's shortest bond.", "A label such as Ta2 counts that element's sites, in the structure's order.", "The values with spin–orbit coupling rest on a further run, with no atom moved and the spins started along c. All the others leave it out.", "The polarisation is averaged over about 0.1 eV.", "Moments that are too large can reverse the polarisation's sign, as they do in iron.", "r²SCAN puts the magnetic metals Cr, Fe and Co too low in energy beside many of their compounds, so one that has been made can seem unstable, most of all where that element is among its competing phases.", "In our tests r²SCAN made most magnetic metals' net moments too large, a few by over half. A weak moment can be several times too large, and even a large one may not be real."], "caution": "Some of these results are doubtful; see the notes after them.", "values": {"magnetic_order": "ferromagnetic", "kind_of_order_is_decided_in_this_method": true, "net_moment_μB_per_formula_unit": 0.79, "magnetisation_T": 0.09, "site_moments_μB": {"Ta2": -0.09, "Ta3": -0.07, "Co": 1.49}, "spin_polarisation_at_fermi_level_percent": 14, "with_spin_orbit": {"sizes_of_spin_moments_μB": {"Co": 1.48}, "net_spin_moment_μB_per_formula_unit": 0.76}, "without_it_on_the_same_k_points": {"sizes_of_spin_moments_μB": {"Co": 1.48}, "net_spin_moment_μB_per_formula_unit": 0.74}, "list_of_orders": [{"order": "parallel spins", "energy_meV_per_magnetic_atom": 0}, {"order": "spins opposed in half of the Co–Co pairs at 3.25 Å, none at 4.61 Å and none at 7.12 Å", "energy_meV_per_magnetic_atom": 15.7}, {"order": "spins opposed in none of the Co–Co pairs at 3.25 Å, none at 4.61 Å and all at 7.12 Å", "energy_meV_per_magnetic_atom": 32}, {"order": "spins opposed in half of the Co–Co pairs at 3.25 Å, all at 4.61 Å and half at 7.12 Å", "energy_meV_per_magnetic_atom": 39}, {"order": "spins opposed in all of the Co–Co pairs at 3.25 Å, none at 4.61 Å and none at 7.12 Å", "energy_meV_per_magnetic_atom": 71}]}, "structure": {"cell": {"a": 4.623, "b": 13.466, "c": 3.249}, "sites": [["Ta", "2a", 0, 0, 0], ["Ta", "4i", 0, 0.3408, 0], ["Ta", "4j", 0, 0.1668, 0.5], ["Co", "2c", 0.5, 0, 0.5]], "relaxed_in": "r²SCAN", "starting_structure": "a calculated one from the Alexandria database"}, "ground_state": {"method": "r²SCAN", "program": "dft", "energy_above_hull_meV_per_atom": 96}, "notes_on_the_results": {"notes": ["By their coarse meshes of k-points, the list's energies can be several meV off.", "This is the lowest state found from nine collinear starts. The list's distances and energies, per Co, are from rougher runs with fewer k-points, on the structure relaxed from parallel spins. With the two compared states relaxed and with the full k-points, the best other state of short period (spins opposed in none of the pairs at 3.25 Å, none at 4.61 Å and all at 7.12 Å) lies 29 meV per Co higher. An order that turns over less often, as with two layers up and two down, or unevenly, as with one spin in four, lies closer to parallel spins, at +11.1 meV per Co with the full k-points, but isn't counted as the best other state. The list leaves out further states, from +54 up.", "By our own fit to the orders' energies, the couplings compete. So a non-collinear order, which this search leaves out, is likely to be lower."]}}